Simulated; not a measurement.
{"formula": "Rb2CaVCl6", "space_group": "Fm-3m", "property": "orbital make-up of the electronic states", "method": {"name": "r²SCAN+U+rVV10 (U = 1 eV on V), with Löwdin's projections of the states", "program": "our DFT code", "known_error": "In our tests on eleven compounds of Cr to Ni, VASP's U, which acts on other orbitals than our DFT code's, gave the d states 1 to 9 points more of the valence edge, in one made the lowest empty state another band's, and moved the d states' centre up by up to 0.4 eV and the anion's p down by up to 0.6 in the five where those were compared, while another choice of orbitals often changes a share by 10 to 60% of itself."}, "notes": ["Our DFT code projects the states on free atoms' orbitals, made orthogonal by Löwdin's method, and our own script averages over energy, so counts and shares are approximate.", "A shell's centre is the mean energy of the middle 80% of its filled states, over all its element's atoms, and its marks are the means around their 10% and 90% points. Its count includes its share of the bonds, so a formally empty shell has one too.", "Energies are from the valence-band top, and states are counted down to −17 eV. A shell may have gaps between its marks, so its centre is a mean and needn't be a level. Weight in a distant band can pull a mark far out, and the centre too.", "The U lowers the filled states of the shell that it acts on and raises the empty ones, so these figures depend on its size.", "The shares of the highest filled and the lowest empty state are means over any states that are degenerate with them. Those within 0.3 eV can differ, since a flatter band nearby can outweigh that state.", "The rest of the states lies in shells that aren't named, such as most elements' outer s, or in no orbital, as between the atoms. Most metals' empty p shells aren't projected on, so their neighbours' counts and shares take in part of that weight.", "The empty d shell of Ca is projected on for the shares, and not for the counts.", "The d shell of Ca is wide enough to take in part of the neighbours' states, so its weight in the filled states can be too high.", "These states are calculated without spin–orbit coupling, which would split Rb 4p.", "The remaining notes are on the crystal's structure and ground state.", "In our tests on five chlorides and bromides, the gap in r²SCAN with a U was up to 1.5 eV too narrow.", "r²SCAN+U+rVV10 can choose the wrong magnetic order, or give one to a crystal that really has none."], "structure": {"cell": {"a": 10.278}, "sites": [["Rb", "8c", 0.25, 0.25, 0.25], ["Ca", "4a", 0, 0, 0], ["V", "4b", 0.5, 0.5, 0.5], ["Cl", "24e", 0.259, 0, 0]], "relaxed_in": "r²SCAN+U+rVV10 (U = 1 eV on V)", "starting_structure": "a calculated one from the Alexandria database"}, "values": {"filled_shells": {"Rb 4p": {"electrons_per_atom": 6.0, "centre_eV": -10.81, "lower_mark_eV": -10.8, "upper_mark_eV": -10.8}, "V 3d": {"electrons_per_atom": 3.6, "centre_eV": -1.02, "lower_mark_eV": -4.2, "upper_mark_eV": -0.1}, "Cl 3p": {"electrons_per_atom": 5.7, "centre_eV": -3.48, "lower_mark_eV": -4.6, "upper_mark_eV": -2.5}}, "shares_within_0.3_eV_of_the_valence_band_top_percent": {"V 3d": 86, "Cl 3p": 12, "Ca 3d": 1, "the rest": 1}, "shares_within_0.3_eV_of_the_conduction_band_bottom_percent": {"V 3d": 78, "Cl 3p": 8, "Ca 3d": 5, "the rest": 9}, "shares_of_the_highest_filled_state_percent": {"V 3d": 84, "Cl 3p": 16, "the rest": 1}, "shares_of_the_lowest_empty_state_percent": {"V 3d": 78, "Cl 3p": 5, "Ca 3d": 3, "the rest": 13}}, "ground_state": {"method": "r²SCAN+U+rVV10", "program": "our DFT code", "energy_above_hull_meV_per_atom": 20, "magnetic_order": "antiferromagnetic"}, "notes_on_the_results": {"notes": ["The highest energy at which Rb 4p holds most of the states is −10.78 eV, and the next band begins 5.05 eV above that."]}, "run_times": {"this_property": ["Our DFT code, r²SCAN+U+rVV10 single point with density of states, 2 runs (20 atoms, 48 k-points, 384-point k-mesh for the density of states, spin-polarised): 63 s each on 16 vCPUs (Intel Xeon).", "Of these, the runs added for the analysis of the shells (methods run: r²SCAN+U+rVV10) used 17 vCPU-minutes.", "Of these, the runs added for the analysis of the band edges (methods run: r²SCAN+U+rVV10) used 17 vCPU-minutes.", "A calculation may also rest on runs that weren't added for it."]}}